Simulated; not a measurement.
{"title": "HCl turning OH into H₂O, on Mo(110), with half a layer of O in threefold hollows (2×1) (after 1 HCl)", "sort": "an anion's removal by an acid", "process": "chemical etching, by neutral molecules or atoms in a vacuum, with no ions, light or solvent", "equation": "*Mo + *OH + HCl(g) → *Mo–Cl + H₂O(g)", "notation": "A star marks an atom that is bound to the rest of the solid, a dot a dangling bond, and (g) one molecule or atom in the gas. A cation is written with every halogen that touches it, shared ones included, and without its other anions, so that isn't its valence.", "surface": "Mo(110), with half a layer of O in threefold hollows (2×1). The surface had already been through *Mo + *O + HCl(g) → *Mo–Cl + *O–H. Each earlier step gave the lowest such product that a search found, whatever its barrier.", "molecules": ["HCl, hydrogen chloride"], "series": [{"series": "A molecule parts over two of the surface's atoms (the etchant: HCl; the proton's relay: none; the earlier steps: 1 × HCl on one anion; the atoms to which its halves are drawn: a cation and OH)", "what_changes": "the surface and its site", "here": "Mo(110), with half a layer of O in threefold hollows (2×1); Mo and OH"}, {"series": "A molecule parts over two of the surface's atoms (the etchant: HX; the proton's relay: none; the surface: Mo(110), with half a layer of O in threefold hollows (2×1); the earlier steps: 1 × HX on one O; the atoms to which its halves are drawn: Mo and OH)", "what_changes": "the halogen X", "here": "Cl"}], "method": {"slab": "The slab was cut from the bulk crystal, with 4 atomic layers. The lowest 2 are held at the bulk's places. For this record DFT relaxed all but the 32 held atoms of the slab's 74 (Mo₆₄HO₈Cl), in a periodic cell of 10.89 by 10.89 Å at 109° (1.12 nm²) that is 25 Å high.", "dft": "Plane-wave PAW DFT, with a cutoff of 540 eV (around which the plane waves fade out), a 3×3 mesh of k-points centred on Γ, Gaussian smearing of 0.2 eV and a dipole correction. Each gas is one molecule in a box, at the same cutoff. Structures were converged on r²SCAN+rVV10's own forces, to 0.03 eV/Å unless a doubt says otherwise, by our optimiser, in which a learned potential only chooses the next point. Each energy is then a single point with a search for lower electronic states, magnetic ones included. The values in rev-vdW-DF2 and RPBE are such single points on r²SCAN+rVV10's structures, and not those methods' own minima or saddles. RPBE has no dispersion term, so can put a state that dispersion binds, as it does a large adsorbed molecule, far too high.", "search": "Paths were searched with the potential PET-MAD (PET-MAD-S 1.6, learned from r²SCAN without spin), with D3(BJ) added. From 6 choices of reacting atoms it relaxed 107 poses with the bonds half made, tried to climb from 13 of them to saddles, and drove the bonds from 10 other starts, and found 4 paths, repeats included. The choices were of these sorts: over two bonded atoms; over two atoms that aren't bonded. 5 of the lowest paths were then tried in DFT. The record gives one that runs downhill from the gas if there is one, and otherwise the lowest, preferring those without side reactions. Each saddle has a negative curvature in DFT, and was followed down on both sides. A lower path, or another reaction altogether, may exist. Any barrier between the gas and the path's start wasn't searched for in DFT. Beside those counts, a second search from 32 new starts, with another learned potential, offered DFT two further paths. The lowest product was also sought by a second search, from new starts.", "zero_point_terms": "They are harmonic, from the vibrations of 7 atoms at and around the reacting bonds, with all the others held.", "warnings": "The optimiser's points go through the program's interface for dynamics, which can warn of a trajectory's energy whenever the search jumps to an unrelated structure. A real change of electronic state at a given structure shows against its single point, and is then listed as a doubt."}, "known_errors": ["This sort of step hasn't been checked against measurements. Where 17 saddles from the same search were set against experiments, mostly for small molecules on silicon and metals, r²SCAN+rVV10's energy from the gas was off by 0.38 eV on average (70% of their mean size), and too low in 16. In a related check of 14 measured bonds of H, O, Cl and I atoms to metals, r²SCAN+rVV10 overbound by a mean 12% (28% in the four with a halogen), where RPBE erred by 5%.", "In a random 44 steps with a whole barrier, a harder search from another seed moved that by a mean 0.04 eV (3%), and lowered no highest saddle by over 0.05 eV, but in two it found only a barrier 0.3 or 0.5 eV (5 or 48%) higher. Of eight with a partial or stray path, it lowered one by 1.05 eV (75% of those barriers' mean). Of 11 with no barrier, it gave a saddle in one. ", "Energies are electronic ones, extrapolated to no smearing, with no zero-point, thermal or entropy terms and no spin–orbit coupling. They hold for this slab and coverage, and the slab's size wasn't varied for this case.", "A surface that earlier steps prepared may not be in its lowest form. "], "doubts": ["The pattern of O is borrowed from W(110)."], "reacting_bonds": {"mechanism_searched": "The molecule's Cl goes to Mo. Its H goes to OH, which leaves as H₂O.", "site_and_mechanism": "over two bonded atoms", "bonds_to_form": ["Mo49–Cl75", "O65–H76"], "bonds_to_break": ["Cl75–H76"], "bonds_free_to_break_or_stay": ["O65–Mo49", "O65–Mo53", "O65–Mo54"]}, "outcome": "One saddle was found on the path. The step's largest rise is from the path's end to the products apart.", "values": [{"quantity": "barrier", "definition": "The energy of the saddle less that of the path's start.", "eV": {"r²SCAN+rVV10": 0.4, "rev-vdW-DF2": 0.43}, "zero_point_term_to_add_eV": {"r²SCAN+rVV10": -0.02}}, {"quantity": "saddle's energy from the gas", "definition": "The energy of the saddle less that of the reactants apart. It's negative where the saddle lies below the gas's level.", "eV": {"r²SCAN+rVV10": -0.08, "rev-vdW-DF2": -0.01, "RPBE": 0.4}, "agreement": "The slab's 2 methods with dispersion agree on the sign, and span 0.07 eV. RPBE, without dispersion, has the opposite sign to r²SCAN+rVV10.", "zero_point_term_to_add_eV": {"r²SCAN+rVV10": 0.03}}, {"quantity": "reverse barrier", "definition": "The energy of the saddle less that of the path's end.", "eV": {"r²SCAN+rVV10": 1.04, "rev-vdW-DF2": 0.98, "RPBE": 0.92}, "agreement": "The slab's 2 methods with dispersion span 0.06 eV, or 6% of r²SCAN+rVV10's value.", "zero_point_term_to_add_eV": {"r²SCAN+rVV10": -0.12}}, {"quantity": "largest rise", "definition": "Each method's own largest rise from one state to a later one, between the reactants and the products, among the states that it calculated. In r²SCAN+rVV10 it's from the path's end to the products apart. In r²SCAN+rVV10 its surface after the step lies 0.17 eV above the lowest product found, so a better way to the gas may need up to that much less.", "eV": {"r²SCAN+rVV10": 0.83, "rev-vdW-DF2": 0.7}, "zero_point_term_to_add_eV": {"r²SCAN+rVV10": -0.09}}, {"quantity": "adsorption energy", "definition": "The energy of the path's start less that of the reactants apart. It's negative where the gas binds, before it reacts. Only places near the reacting sites were searched.", "eV": {"rev-vdW-DF2": -0.44, "RPBE": -0.08}, "zero_point_term_to_add_eV": {"r²SCAN+rVV10": 0.05}}, {"quantity": "reaction energy", "definition": "The energy of the products apart less that of the reactants apart. It's negative where the step releases energy. The surface after was relaxed from this path's end, and may not be in its lowest form.", "eV": {"r²SCAN+rVV10": -0.29, "rev-vdW-DF2": -0.3, "RPBE": -0.34}, "agreement": "The slab's 2 methods with dispersion agree on the sign, and span 0.01 eV, or 3% of r²SCAN+rVV10's value. RPBE, without dispersion, has the same sign as r²SCAN+rVV10.", "zero_point_term_to_add_eV": {"r²SCAN+rVV10": 0.05}}, {"quantity": "reaction energy to the lowest product found", "definition": "The same equation's energy, to the lowest product of a separate search over sites and conformers, which a learned potential proposed and DFT relaxed. No path to that product was calculated. This case's series take this value. Its route or site: over two bonded atoms. In it Cl75 is bonded to Mo53, Mo57 and Mo56. The lowest product also has Mo49–O68 formed, and Mo56–O68 parted, which its energy includes.", "eV": {"r²SCAN+rVV10": -0.45, "rev-vdW-DF2": -0.47, "RPBE": -0.53}, "agreement": "The slab's 2 methods with dispersion agree on the sign, and span 0.02 eV, or 4% of r²SCAN+rVV10's value. RPBE, without dispersion, has the same sign as r²SCAN+rVV10."}, {"quantity": "reaction energy before anything leaves", "definition": "The energy of the path's end less that of the reactants apart.", "eV": {"r²SCAN+rVV10": -1.12, "rev-vdW-DF2": -1.0, "RPBE": -0.52}, "agreement": "The slab's 2 methods with dispersion agree on the sign, and span 0.12 eV, or 11% of r²SCAN+rVV10's value. RPBE, without dispersion, has the same sign as r²SCAN+rVV10.", "zero_point_term_to_add_eV": {"r²SCAN+rVV10": 0.15}}, {"quantity": "desorption energy of what leaves", "definition": "The energy of the products apart less that of the path's end. It includes the surface's relaxation afterwards, and no barrier to it was searched for. In r²SCAN+rVV10 its surface after the step lies 0.17 eV above the lowest product found, so a better way to the gas may need up to that much less.", "eV": {"r²SCAN+rVV10": 0.83, "rev-vdW-DF2": 0.7, "RPBE": 0.18}, "agreement": "The slab's 2 methods with dispersion agree on the sign, and span 0.13 eV, or 16% of r²SCAN+rVV10's value. RPBE, without dispersion, has the same sign as r²SCAN+rVV10.", "zero_point_term_to_add_eV": {"r²SCAN+rVV10": -0.09}}], "rate_constants": {"about": "log₁₀ of rates in s⁻¹ over one saddle at one site, by harmonic transition-state theory. Each takes its method's energies, and r²SCAN+rVV10's quantum vibrations of the atoms that the zero-point terms cover, with those under 50 cm⁻¹ raised to that. The spread is that of the methods with dispersion. It isn't the whole error, since tunnelling, other paths, anharmonic motion and the other atoms' entropy are left out. None is given where a barrier is too low for the theory, or from a molecule that the method binds by under 3kT. They haven't been checked against measurements, and aren't rates of growth or etching.", "tables": [{"of": "From the gas over the saddle. It's for a free site and an ideal gas at 1 Torr, and holds while adsorbed molecules mostly desorb again. None is given where they would mostly fill the site.", "rates": [{"celsius": 25, "log10_per_second": {"r²SCAN+rVV10": 4.0, "rev-vdW-DF2": 2.9, "RPBE": -4.1}, "spread_in_decades": 1.1}, {"celsius": 250, "log10_per_second": {"r²SCAN+rVV10": 3.7, "rev-vdW-DF2": 3.1, "RPBE": -0.9}, "spread_in_decades": 0.6}, {"celsius": 600, "log10_per_second": {"r²SCAN+rVV10": 3.7, "rev-vdW-DF2": 3.3, "RPBE": 0.9}, "spread_in_decades": 0.4}]}, {"of": "From the path's start over the saddle. The molecule can desorb instead, so this doesn't rank gases by how readily they react. Another stretch of the step rises by more than this barrier, so the whole step can be slower.", "rates": [{"celsius": 25, "log10_per_second": {"r²SCAN+rVV10": 6.4, "rev-vdW-DF2": 5.8, "RPBE": null}, "spread_in_decades": 0.6}, {"celsius": 250, "log10_per_second": {"r²SCAN+rVV10": 9.3, "rev-vdW-DF2": 9.0, "RPBE": null}, "spread_in_decades": 0.3}, {"celsius": 600, "log10_per_second": {"r²SCAN+rVV10": 10.9, "rev-vdW-DF2": 10.7, "RPBE": null}, "spread_in_decades": 0.2}]}, {"of": "Backwards from the path's end over the saddle. The molecule can desorb instead, so this doesn't rank gases by how readily they react.", "rates": [{"celsius": 25, "log10_per_second": {"r²SCAN+rVV10": -3.0, "rev-vdW-DF2": -2.1, "RPBE": -1.0}, "spread_in_decades": 0.9}, {"celsius": 250, "log10_per_second": {"r²SCAN+rVV10": 3.8, "rev-vdW-DF2": 4.3, "RPBE": null}, "spread_in_decades": 0.5}, {"celsius": 600, "log10_per_second": {"r²SCAN+rVV10": 7.4, "rev-vdW-DF2": 7.7, "RPBE": null}, "spread_in_decades": 0.3}]}]}, "states": {"about": "All of these are r²SCAN+rVV10's, unless a key names another method. An atom's number is its place in the cell, and a bonded neighbour is any atom within about 1.3 times the sum of the covalent radii, which at a saddle can be a mere contact. Energies count from the surface before the step, with any arriving gas far away. An imaginary wavenumber is from DFT's curvature along a direction that the optimiser's model gave, so its size is a lower limit. Stiff vibrations are the harmonic ones above 1300 cm⁻¹, of the atoms around the reacting bonds alone. Where a molecule has no bound empty level, its LUMO is a state of its box. A d band's centre is taken from 10 eV below the Fermi level to 5 eV above. The dipole is the whole cell's, and is positive where its positive end is on top.", "in_order": [{"state": "the surface before the step", "is": "a minimum", "lengths_Å": {"O65–Mo49": 2.2, "O65–Mo53": 2.13, "O65–Mo54": 2.19}, "stiff_vibrations_per_cm": [3752], "bonded_neighbours_Å": {"Mo49": "O65 2.20, 10 Mo at 2.55 to 3.19", "Mo53": "O68 2.04, O65 2.13, 10 Mo at 2.59 to 3.17", "Mo54": "O66 2.05, O65 2.19, Cl73 2.54, 10 Mo at 2.68 to 3.18", "O65": "H74 0.97, Mo53 2.13, Mo54 2.19, Mo49 2.20"}, "bader_charges_e": {"Mo49": 0.21, "Mo53": 0.52, "Mo54": 0.63, "O65": -1.23}, "work_function_eV": 4.73, "d_band_centres_from_the_fermi_level_eV": {"Mo49": -0.45, "Mo53": -0.44, "Mo54": -0.54}, "dipole_e_Å": 0.03}, {"state": "the arriving gas", "is": "a molecule of HCl", "lengths_Å": {"Cl75–H76": 1.28}, "stiff_vibrations_per_cm": [2974], "bonded_neighbours_Å": {"Cl75": "H76 1.28", "H76": "Cl75 1.28"}, "bader_charges_e": {"Cl75": -0.29, "H76": 0.29}, "homo_lumo_gap_eV": {"r²SCAN+rVV10": 7.77}}, {"state": "the path's start", "is": "a minimum", "lengths_Å": {"Mo49–Cl75": 4.5, "O65–H76": 2.8, "Cl75–H76": 1.33, "O65–Mo49": 2.17, "O65–Mo53": 2.12, "O65–Mo54": 2.18}, "stiff_vibrations_per_cm": [2273, 3450], "bonded_neighbours_Å": {"Mo49": "O65 2.17, 10 Mo at 2.55 to 3.19", "Mo53": "O68 2.04, O65 2.12, 10 Mo at 2.59 to 3.18", "Mo54": "O66 2.06, O65 2.18, Cl73 2.55, 10 Mo at 2.68 to 3.18", "O65": "H74 0.98, Mo53 2.12, Mo49 2.17, Mo54 2.18", "Cl75": "H76 1.33", "H76": "Cl75 1.33"}, "bader_charges_e": {"Mo49": 0.24, "Mo53": 0.54, "Mo54": 0.62, "O65": -1.25, "Cl75": -0.42, "H76": 0.4, "sum over the atoms from the gas": -0.02}, "work_function_eV": 5.13, "dipole_e_Å": -0.22}, {"state": "the saddle", "is": "a saddle", "energy_eV": -0.08, "lengths_Å": {"Mo49–Cl75": 3.24, "O65–H76": 1.86, "Cl75–H76": 1.31, "O65–Mo49": 2.53, "O65–Mo53": 2.14, "O65–Mo54": 2.18}, "angles_deg": {"H76–Cl75–Mo49": 57, "O65–Mo49–Cl75": 64, "Cl75–H76–O65": 163, "Mo49–O65–H76": 76, "Mo53–O65–H76": 141, "Mo54–O65–H76": 125}, "imaginary_wavenumber_per_cm": 73, "stiff_vibrations_per_cm": [2577, 3668], "bonded_neighbours_Å": {"Mo49": "O65 2.53, 10 Mo at 2.56 to 3.18", "Mo53": "O68 2.05, O65 2.14, 10 Mo at 2.58 to 3.17", "Mo54": "O66 2.05, O65 2.18, Cl73 2.56, 10 Mo at 2.69 to 3.18", "O65": "H74 0.97, Mo53 2.14, Mo54 2.18, Mo49 2.53", "Cl75": "H76 1.31", "H76": "Cl75 1.31"}, "bader_charges_e": {"Mo49": 0.15, "Mo53": 0.52, "Mo54": 0.64, "O65": -1.22, "Cl75": -0.36, "H76": 0.35}, "work_function_eV": 4.77, "dipole_e_Å": 0.0}, {"state": "the path's end", "is": "a minimum", "energy_eV": -1.12, "lengths_Å": {"Mo49–Cl75": 2.49, "O65–H76": 0.97, "Cl75–H76": 3.27, "O65–Mo49": 3.64, "O65–Mo53": 2.27, "O65–Mo54": 3.3}, "stiff_vibrations_per_cm": [1545, 3676, 3782], "bonded_neighbours_Å": {"Mo49": "Cl75 2.49, 10 Mo at 2.61 to 3.24", "Mo53": "O68 2.08, O65 2.27, 10 Mo at 2.57 to 3.23", "Mo54": "O66 2.04, 10 Mo at 2.60 to 3.24, Cl73 2.64", "O65": "H74 0.97, H76 0.97, Mo53 2.27", "Cl75": "Mo49 2.49, Mo50 2.66, Mo61 2.75", "H76": "O65 0.97"}, "bader_charges_e": {"Mo49": 0.22, "Mo53": 0.49, "Mo54": 0.41, "O65": -1.2, "Cl75": -0.61, "H76": 0.63}, "work_function_eV": 4.67, "dipole_e_Å": 0.06, "other_bonds_since_the_reactants": "Mo50–Cl75 and Mo61–Cl75 formed"}, {"state": "the surface after the step", "is": "a minimum", "lengths_Å": {"Mo49–Cl75": 2.47}, "bonded_neighbours_Å": {"Mo49": "Cl75 2.47, 10 Mo at 2.65 to 3.20", "Mo53": "O68 2.00, 10 Mo at 2.60 to 3.23", "Mo54": "O66 2.04, Cl73 2.57, 10 Mo at 2.64 to 3.20", "Cl75": "Mo49 2.47, Mo50 2.63, Mo61 2.68"}, "bader_charges_e": {"Mo49": 0.27, "Mo53": 0.32, "Mo54": 0.43, "Cl75": -0.58}, "work_function_eV": 5.15, "dipole_e_Å": -0.23, "other_bonds_since_the_reactants": "Mo50–Cl75 and Mo61–Cl75 formed"}, {"state": "the leaving gas", "is": "a molecule of H₂O", "lengths_Å": {"O65–H76": 0.96}, "stiff_vibrations_per_cm": [1642, 3812, 3913], "bonded_neighbours_Å": {"O65": "H76 0.96, H74 0.96", "H76": "O65 0.96"}, "bader_charges_e": {"O65": -1.13, "H76": 0.57}, "homo_lumo_gap_eV": {"r²SCAN+rVV10": 7.22}}]}, "structures": {"about": "Positions in Å of the reacting groups and the atoms that hold them, with the vacuum along +z. The minima and saddles are r²SCAN+rVV10's. The slab is periodic in its plane, so two bonded atoms may be printed a cell apart.", "the path's start": "Mo49 3.49 5.25 12.59; Mo50 2.61 7.78 12.59; Mo53 6.37 5.11 12.71; Mo54 5.44 7.72 12.73; Mo61 0.94 5.09 12.69; O65 4.95 6.00 14.00; H74 4.85 6.14 14.97; Cl75 3.88 7.39 16.53; H76 3.87 8.15 15.44", "the saddle": "Mo49 3.48 5.21 12.56; Mo50 2.64 7.76 12.60; Mo53 6.37 5.13 12.72; Mo54 5.43 7.69 12.75; Mo61 0.93 5.08 12.68; O65 5.18 6.09 14.22; H74 5.68 6.20 15.04; Cl75 2.47 5.44 15.62; H76 3.65 5.81 15.23", "the path's end": "Mo49 3.56 5.13 12.54; Mo50 2.66 7.70 12.66; Mo53 6.37 5.18 12.81; Mo54 5.47 7.75 12.58; Mo61 0.92 5.09 12.69; O65 6.17 5.64 15.02; H74 5.86 6.48 15.37; Cl75 2.61 5.98 14.68; H76 5.63 4.92 15.38"}, "run_times": ["search for the lowest product with the learned potential PET-MAD and D3(BJ), 2 runs (74 to 76 atoms): 172 to 178 s each on 16 vCPUs (AMD EPYC).", "r²SCAN+rVV10 relaxation, with the learned potential PET-MAD choosing the steps, 16 runs (72 to 76 atoms): 97 to 256 s each on 16 vCPUs (AMD EPYC, Intel Xeon).", "r²SCAN+rVV10 single point, with a search for lower electronic states, 19 runs (72 to 76 atoms): 512 to 1,673 s each on 16 vCPUs (AMD EPYC, Intel Xeon).", "r²SCAN+rVV10 relaxation of a molecule in the DFT code, with the learned potential PET-MAD choosing the steps, 2 runs (2 to 3 atoms): 11 to 15 s each on 8 vCPUs (AMD EPYC).", "r²SCAN+rVV10 single point of a molecule in the DFT code, with a search for lower electronic states, 2 runs (2 to 3 atoms): 13 to 15 s each on 8 vCPUs (AMD EPYC).", "relaxations with the learned potential PET-MAD and D3(BJ), 2 runs (73 to 74 atoms): 83 to 96 s each on 8 vCPUs (AMD EPYC).", "search for the step's paths with the learned potential PET-MAD and D3(BJ) (76 atoms): 1,420 s on 16 vCPUs (Intel Xeon).", "starts for a second search with the learned potential PET-MAD and D3(BJ) (76 atoms): 149 s on 8 vCPUs (AMD EPYC).", "searches for saddles and their ends with a learned potential, and not DFT (76 atoms): 57 s on one shared H100.", "single points on a second search's paths with the learned potential PET-MAD and D3(BJ) (76 atoms): 86 s on 4 vCPUs (AMD EPYC).", "r²SCAN+rVV10 search for saddles and their ends in the DFT code, with the learned potential PET-MAD choosing the steps (76 atoms): 6,424 s on 16 vCPUs (Intel Xeon).", "first guesses at the step's saddles with the learned potential PET-MAD and D3(BJ) (76 atoms): 157 s on 16 vCPUs (Intel Xeon).", "relaxations with a learned potential, and not DFT (73 atoms): 22 s on one shared H100.", "checks of the proposed structures with the learned potential PET-MAD and D3(BJ) (76 atoms): 29 s on 8 vCPUs (Intel Xeon).", "rev-vdW-DF2 single point, with a search for lower electronic states, 2 runs (73 to 74 atoms): 345 to 615 s each on 16 vCPUs (Intel Xeon).", "RPBE single point, with a search for lower electronic states, 2 runs (73 to 74 atoms): 242 to 414 s each on 16 vCPUs (AMD EPYC, Intel Xeon).", "rev-vdW-DF2 single point of a molecule in the DFT code, with a search for lower electronic states, 2 runs (2 to 3 atoms): 11 to 12 s each on 8 vCPUs (AMD EPYC).", "RPBE single point of a molecule in the DFT code, with a search for lower electronic states, 2 runs (2 to 3 atoms): 6 s each on 8 vCPUs (AMD EPYC).", "rev-vdW-DF2 single points on 4 structures in the DFT code, with a search for lower electronic states (76 atoms): 1,463 s on 16 vCPUs (AMD EPYC).", "RPBE single points on 4 structures in the DFT code, with a search for lower electronic states (76 atoms): 1,802 s on 16 vCPUs (AMD EPYC).", "r²SCAN+rVV10 force constants by finite differences in the DFT code, 5 runs (73 to 76 atoms): 1,058 to 2,687 s each on 16 vCPUs (AMD EPYC, Intel Xeon).", "r²SCAN+rVV10 force constants by finite differences in the DFT code, 2 runs (2 to 3 atoms): 27 to 34 s each on 8 vCPUs (AMD EPYC)."]}